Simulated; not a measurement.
{"subject": "a clean grain boundary", "material": "Ta (bcc)", "boundary": "Σ53 (950)[001] symmetric tilt boundary", "method": "Plane-wave PAW DFT in our DFT code, at 0 K, without vibrations or spin–orbit coupling. The cell is a periodic bicrystal of 84 atoms, with two equivalent boundaries about 14 Å apart. r²SCAN relaxed its atoms (to 0.01 eV/Å, from a shaken start in place of the program's test for saddles) and its third vector, with the other two held at r²SCAN's bulk lattice. The boundary's energy is the bicrystal's excess over the perfect crystal, on the same k-points in the plane. The work of separation is the energy to part one boundary into two faces in the same repeat, so it has no plastic work and no larger reconstruction. The faces are as the cut leaves them, and may keep part of the boundary. r²SCAN relaxed the faces on a coarser mesh, and their energy is on the bicrystal's. The values in PBEsol and RPBE are single points on r²SCAN's structures, scaled evenly to each method's own bulk volume. The bicrystal's mesh has 64 k-points, a Gaussian smearing of 0.15 eV is extrapolated to none, and the smooth cutoff's middle is 450 eV in r²SCAN, 450 eV in PBEsol and 450 eV in RPBE. The search for lower electronic states was on for these energies.", "search": "Potentials only proposed the structures. 3,420 trials, many with annealing, varied the grains' slide and the boundary's number of atoms, in repeats of up to 2 coincidence cells. Most ran on the learned potential NEP89, and the learned potential PET-MAD ranked the best. The first two searches, which were independent, ended on the same energy. r²SCAN relaxed 3 candidates, and this is the lowest that ended soundly, or the simplest within 0.003 J/m² plus 0.7% of it. The cut is the weakest that the potential found among 79 flat and wavy ones, with the two weakest compared in r²SCAN.", "lab_check": "This sort missed its lab check, of clean boundaries in metals. The median of three of our higher-energy boundaries stood for a polycrystal. The energies were measured hot, and ours are at 0 K. Works of separation are unchecked.", "our_tests": "These are of samples from all our crystals. Of 62 boundaries searched again, about three times as long and from other seeds, 4 fell by 3 to 5% in energy and no other by over 1%. In 30, grains 1.7 times as thick changed the energy by 1.3% on average (at most 6.5%), and the excess volume by 0.03 Å (10% of its mean). Relaxing 13 again, with no symmetry and the program's own tolerances and test for saddles, left 12 within 0.5%, while one grain of the other transformed. On six, VASP's r²SCAN was within 3% of our DFT code's in the work of separation, and in the energy within 4%, or 0.003 J/m² for a twin of 0.02.", "doubts": ["Some of these results are doubtful; see the notes after them."], "geometry": {"relation": "The upper grain is the lower one turned by 180° about the boundary's normal.", "disorientation_deg": 31.9, "lower_grain's_directions": {"x": "[001]", "y": "[5-90]"}, "r²SCAN_lattice_constants_A": [3.305, 3.305, 3.305], "in_series": ["symmetric tilt about [001], at 58.1° (the tilt angle, which is 0° on (100))"]}, "boundary_energy_J_m2": {"r²SCAN": 1.515, "PBEsol": 1.545, "RPBE": 1.41}, "work_of_separation_J_m2": {"r²SCAN": 3.94, "PBEsol": 4.05, "RPBE": 3.35}, "agreement": "The methods agree on the sign of the boundary's energy, and span 9% of r²SCAN's value. The methods agree on the sign of the work of separation, and span 18% of r²SCAN's value.", "r²SCAN_plain_faces": {"about": "r²SCAN relaxed the perfect crystal's slab, 14 Å thick or more and in its smallest repeat, at the flat cut on this plane that the potential found weakest. Where the grains' planes differ, it's the mean of their two slabs. The work to those faces is the work of that cleaving less the boundary's energy.", "work_of_cleaving_the_perfect_crystal_J_m2": 5.44, "work_of_separation_to_those_faces_J_m2": 3.92}, "r²SCAN_form": {"about": "A bond joins atoms within 3.99 Å. An atom is disturbed if its nearest shells, of twelve or more atoms, lie, as a root mean square, over a tenth of the shortest bond from their places in either grain. A hole's radius is the distance from its middle to the nearest nucleus. Counts are for one boundary.", "excess_volume_A3_per_A2": 0.25, "repeat_in_coincidence_cells": 1, "repeat's_area_A2": 56.2, "the_boundary's_plane_is": "no mirror or glide plane", "disturbed_atoms_per_nm2": 32.0, "net_bonds_missing_per_nm2": 0.0, "bonds_cut_in_separation_per_nm2": 53.4, "shortest_distances_A": {"bicrystal": {"Ta–Ta": 2.59}, "bulk": {"Ta–Ta": 2.86}}, "roomiest_hole's_radius_A": {"bicrystal": 2.08, "bulk": 1.85}}, "r²SCAN_sites": {"about": "The 12 most disturbed of the boundary's unlike sites, and then the bulk's.", "columns": ["element", "height_over_the_boundary_A", "in_each_repeat", "bonds", "shortest_bond_A", "mean_bond_A", "voronoi_volume_A3", "bader_charge_e"], "rows": [["Ta", 0.0, 1, 16, 2.69, 3.3, 20.4, -0.07], ["Ta", 0.0, 1, 16, 2.68, 3.28, 20.0, -0.05], ["Ta", 1.07, 2, 13, 2.59, 3.01, 17.5, -0.16], ["Ta", 1.1, 2, 13, 2.62, 3.04, 18.0, -0.13], ["Ta", 1.16, 2, 14, 2.8, 3.07, 18.2, 0.01], ["Ta", 1.36, 2, 15, 2.82, 3.21, 20.1, 0.08], ["Ta", 1.33, 2, 15, 2.83, 3.18, 19.7, 0.1], ["Ta", 2.43, 2, 13, 2.69, 3.05, 18.8, 0.02], ["Ta", 2.41, 2, 13, 2.68, 3.04, 18.5, 0.0], ["Ta", 3.16, 2, 14, 2.66, 3.06, 17.6, -0.06], ["Ta", 3.48, 2, 14, 2.83, 3.06, 18.1, 0.03], ["Ta", 3.23, 2, 14, 2.68, 3.07, 17.7, -0.06], ["Ta", "bulk", null, 14, 2.86, 3.05, 18.0, 0.0]]}, "r²SCAN_other_forms": [{"repeat_in_coincidence_cells": 1, "boundary_energy_J_m2": 1.504, "excess_volume_A3_per_A2": 0.24}, {"repeat_in_coincidence_cells": 1, "boundary_energy_J_m2": 1.526, "excess_volume_A3_per_A2": 0.21}], "r²SCAN_structure": {"about": "The relaxed bicrystal, in Cartesian Å. One boundary lies at z = 13.73, and the other at about 0.", "cell": [[3.305, 0.0, 0.0], [-1.652, 17.013, 0.0], [0.0, 0.0, 27.461]], "atoms": ["Ta 1.65 5.19 0.00", "Ta 0.00 14.87 0.00", "Ta 0.72 7.66 1.07", "Ta 0.72 0.35 1.10", "Ta -0.87 10.03 1.16", "Ta 2.39 2.67 1.33", "Ta 0.76 12.32 1.36", "Ta 0.54 4.85 2.41", "Ta -1.12 14.55 2.43", "Ta 2.29 7.15 3.16", "Ta 0.61 16.84 3.23", "Ta 0.69 9.52 3.48", "Ta 0.65 2.08 3.76", "Ta -0.97 11.79 3.84", "Ta 2.29 4.27 4.61", "Ta 0.63 13.98 4.66", "Ta 0.64 6.54 5.29", "Ta -1.03 16.22 5.39", "Ta 2.31 8.86 5.75", "Ta 2.29 1.44 6.09", "Ta 0.66 11.14 6.19", "Ta 0.65 3.66 6.84", "Ta -1.00 13.36 6.89", "Ta 2.31 5.87 7.54", "Ta 0.64 15.57 7.64", "Ta 0.66 8.15 7.98", "Ta 0.62 0.79 8.34", "Ta -1.01 10.48 8.44", "Ta 2.28 3.04 9.07", "Ta 0.64 12.75 9.12", "Ta 0.69 5.22 9.89", "Ta -1.00 14.93 9.97", "Ta 2.35 7.49 10.25", "Ta 2.27 0.18 10.50", "Ta 0.64 9.86 10.57", "Ta 0.53 2.47 11.30", "Ta -1.11 12.16 11.32", "Ta 2.41 4.69 12.37", "Ta 0.73 14.34 12.40", "Ta 0.78 6.98 12.57", "Ta -0.94 16.66 12.63", "Ta 2.38 9.36 12.66", "Ta 0.00 11.83 13.73", "Ta 1.65 2.14 13.73", "Ta 0.93 9.36 14.81", "Ta 0.94 16.66 14.83", "Ta 2.53 6.98 14.89", "Ta -0.73 14.34 15.06", "Ta 0.90 4.69 15.09", "Ta 1.11 12.16 16.14", "Ta 2.77 2.47 16.16", "Ta -0.64 9.86 16.89", "Ta 1.04 0.18 16.96", "Ta 0.96 7.49 17.22", "Ta 1.00 14.93 17.49", "Ta 2.62 5.22 17.57", "Ta -0.64 12.75 18.34", "Ta 1.02 3.04 18.39", "Ta 1.01 10.48 19.02", "Ta 2.68 0.79 19.12", "Ta -0.66 8.15 19.48", "Ta -0.64 15.57 19.82", "Ta 0.99 5.87 19.92", "Ta 1.00 13.36 20.57", "Ta 2.65 3.66 20.62", "Ta -0.66 11.14 21.27", "Ta 1.02 1.44 21.37", "Ta 0.99 8.86 21.71", "Ta 1.03 16.22 22.07", "Ta 2.66 6.54 22.17", "Ta -0.63 13.98 22.80", "Ta 1.02 4.27 22.85", "Ta 0.97 11.79 23.62", "Ta 2.65 2.08 23.70", "Ta -0.69 9.52 23.98", "Ta -0.61 16.84 24.24", "Ta 1.01 7.15 24.30", "Ta 1.12 14.55 25.03", "Ta 2.76 4.85 25.05", "Ta -0.76 12.32 26.10", "Ta 0.92 2.67 26.13", "Ta 0.87 10.03 26.30", "Ta 2.59 0.35 26.36", "Ta -0.72 7.66 26.39"]}, "notes_on_the_results": {"doubts": ["The grains are distorted even in their middles (an atom's neighbours lie up to 0.16 Å from their places), so the two boundaries interact. ", "Its other forms may differ from it only in their grains' thickness."]}, "run_times": ["search for the boundary's low forms, on the learned potential NEP89 (in LAMMPS) and the learned potential PET-MAD, 2 runs: 847 to 995 s each on 16 vCPUs (AMD EPYC).", "r²SCAN relaxation of the bulk, in our DFT code (1 atoms): 16 s on 16 vCPUs (AMD EPYC).", "r²SCAN relaxation of one form of the boundary, with single points of it and of the perfect crystal, in our DFT code, 3 runs (84 to 88 atoms): 456 to 933 s each on 16 vCPUs (AMD EPYC, AMD EPYC 9R45, Intel Xeon).", "r²SCAN single points of the bicrystal and the perfect crystal, in our DFT code, in which at least one calculation stopped for want of memory: 2,277 s on 16 vCPUs (AMD EPYC 9755).", "r²SCAN single points of the bicrystal and the perfect crystal, in our DFT code, 3 runs (84 to 88 atoms): 91 to 100 s each on one H100.", "search for the weakest cut, on the learned potential PET-MAD (84 atoms): 54 s on 16 vCPUs (Intel Xeon).", "r²SCAN relaxation and single point of the cleaved cell, in our DFT code, 2 runs (84 atoms): 5,055 to 6,846 s each on 16 vCPUs (AMD EPYC, Intel Xeon).", "PBEsol relaxation of the bulk, in our DFT code (1 atoms): 15 s on 16 vCPUs (AMD EPYC).", "PBEsol single points of the bicrystal and the perfect crystal, in our DFT code (84 atoms): 47 s on one H100.", "PBEsol single point of the cleaved cell, in our DFT code (84 atoms): 46 s on one H100.", "RPBE relaxation of the bulk, in our DFT code (1 atoms): 19 s on 16 vCPUs (AMD EPYC).", "RPBE single points of the bicrystal and the perfect crystal, in our DFT code (84 atoms): 62 s on one H100.", "RPBE single point of the cleaved cell, in our DFT code (84 atoms): 59 s on one H100.", "search for the perfect crystal's weakest flat cut, on the learned potential PET-MAD (44 atoms): 21 s on 8 vCPUs (Intel Xeon).", "r²SCAN relaxation and single point of the cleaved cell, in our DFT code (44 atoms): 50 s on one H100."]}